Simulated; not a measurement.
{"formula": "Gd2Ag", "space_group": "I4/mmm", "property": "plasma frequency and Fermi velocity", "method": {"name": "r²SCAN", "program": "The DFT code and BoltzTraP2 26.3.1", "known_error": "In our tests on 28 metals, its plasma frequencies missed the measured ones by 13% in the median and were mostly too high, most of all in the magnets Fe and FeSn, at 1.7 and 2.6 times the measured."}, "notes": ["BoltzTraP2 interpolated the bands from 244 irreducible k-points. The sums over the Fermi surface are at 300 K, without spin–orbit coupling. The plasma frequency is Drude's, unscreened. All electrons are taken to have one mean free path λ, which isn't calculated. Correlations that make electrons heavier are left out.", "These are the figures of the magnetic order that is given, and can change much with that order.", "The remaining notes are on the crystal's structure and ground state.", "r²SCAN can choose the wrong magnetic order in a metal."], "values": {"plasma_frequency_eV": 3.61, "rms_fermi_velocity_1e5_m_per_s": 4.44, "resistivity_times_mean_free_path_1e-16_ohm_m2": 17.9, "lowest_plasma_frequency_eV": 2.59, "highest_plasma_frequency_eV": 4.02, "resistivity_times_mean_free_path_along_best_axis_1e-16_ohm_m2": 14.8, "resistivity_times_mean_free_path_along_worst_axis_1e-16_ohm_m2": 30.9, "spin_polarisation_of_current_percent": -32}, "structure": {"cell": {"a": 3.657, "c": 12.252}, "sites": [["Gd", "4e", 0, 0, 0.3515], ["Ag", "2a", 0, 0, 0]], "relaxed_in": "r²SCAN", "starting_structure": "a calculated one from the Alexandria database"}, "ground_state": {"method": "r²SCAN", "program": "dft", "energy_above_hull_meV_per_atom": 0, "magnetic_order": "ferromagnetic"}, "notes_on_the_results": {"notes": ["The plasma frequency is 4.02 eV in the ab plane and 2.59 along c, with a root mean square of 3.61.", "The resistivity times λ is 14.8 × 10⁻¹⁶ Ω m² in the ab plane and 30.9 along c, with a harmonic mean of 17.9.", "The mean plasma frequency is 2.10 eV for the majority spin and 2.93 eV for the minority spin, which add in squares. In these sums the two spins have 0.30 and 0.39 states per eV and atom, with root-mean-square velocities of 3.90 and 4.82 × 10⁵ m/s. With one relaxation time, the current's spin polarisation is 32%, in favour of the minority spin."]}, "run_times": {"this_property": ["r²SCAN single point with band energies (3 atoms, 2,700 k-points, bands at 100 k-points, spin-polarised): 37 s on 4 vCPUs (Intel Xeon).", "r²SCAN single point with band energies, 2 runs (3 atoms, 2,700 k-points, spin-polarised): 16 s (bands at 244 k-points) and 23 s (bands at 320 k-points) on 16 vCPUs (Intel Xeon).", "BoltzTraP2, band interpolation and Boltzmann transport, 2 runs (3 atoms, 6 bands): 7 s (100 irreducible k-points) and 7 s (244 irreducible k-points) on 4 vCPUs (AMD EPYC).", "Together these used 14 vCPU-minutes."]}}